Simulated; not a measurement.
{"formula": "La2MnGaO6", "space_group": "P2_1/c", "property": "band gap", "method": {"name": "HSE06, without phonons or spin–orbit coupling", "program": "dft", "known_error": "In our tests on 44 magnetic insulators of 3d metals, HSE06 missed the measured gap, mostly an edge of absorption, by 0.7 eV on average, and was usually too wide."}, "notes": ["The least direct gap is taken within one spin.", "Coordinates of k are in the reciprocal axes of the conventional cell.", "The remaining notes are on the crystal's structure and ground state.", "r²SCAN+U can choose the wrong magnetic order, or give one to a crystal that really has none."], "values": {"band_gap_eV": 2.45, "gap_type": "indirect", "valence_top_at": "Γ", "conduction_bottom_at": "zone-boundary point k = (0.5, 0.5, 0)", "least_direct_gap_eV": 2.96, "least_direct_gap_at": "zone-boundary point k = (0.5, 0.5, 0)", "sizes_of_the_largest_moments_within_atomic_spheres_μB": {"Mn": 3.32}}, "structure": {"cell": {"a": 5.471, "b": 5.462, "c": 9.683, "beta": 123.35}, "sites": [["La", "4e", 0.2407, 0.0257, 0.7483], ["Mn", "2a", 0, 0, 0], ["Ga", "2d", 0.5, 0, 0.5], ["O", "4e", 0.1763, 0.2247, 0.4603], ["O", "4e", 0.2319, 0.717, 0.4582], ["O", "4e", 0.3406, 0.0111, 0.2659]], "relaxed_in": "r²SCAN+U (U = 1.7 eV on Mn)", "starting_structure": "a calculated one from the Materials Project"}, "ground_state": {"method": "r²SCAN+U", "program": "dft", "energy_above_hull_meV_per_atom": 15, "band_gap_eV": 1.05, "magnetic_order": "ferromagnetic"}, "notes_on_the_results": {"notes": ["Both edges belong to the majority spin.", "The remaining notes are on the crystal's structure and ground state.", "The gap depends on the magnetic order: on the k-points of the final runs in r²SCAN+U, an order with opposed spins at +1.0 meV per Mn has a gap about 0.4 eV wider than the given order's."]}, "run_times": {"this_property": ["HSE06 single point with band energies (20 atoms, 32 k-points, bands at 1 k-point, spin-polarised): 63 s on 16 vCPUs (AMD EPYC)."]}}